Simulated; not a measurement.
{"formula": "Sc6Ni2Pd", "space_group": "Immm", "property": "relaxed structure and formation energy", "method": {"name": "r²SCAN", "program": "dft", "known_error": "On alloys and other crystals with few anions or none in our tests, it missed measured formation enthalpies by 0.05 eV per atom and volumes by 1.5% on average. Its competing phases and elements may have used any of our builds. Put on one zero, their energies agreed within 0.13 meV per atom in nine of ten, but about one magnetic run in fifty ended in another state."}, "notes": ["A learned potential took the relaxation's first steps, and DFT finished it. No distortion of lower symmetry was looked for, except any that an order of spins or orbitals brings, so the crystal may be unstable against one.", "The hull is built from a list of measured and predicted phases of these elements, in the same method. Most of those were relaxed by a learned potential and then loosely by DFT, which in a few left the potential's cell as it was.", "In our tests the cohesive energies of 22 transition metals missed by 0.4 eV per atom on average, and a compound carries its elements' errors in proportion.", "The states at the Fermi level are averaged over about 0.1 eV.", "A label such as Sc1 counts that element's sites, in the structure's order.", "The formation energy is relative to hcp Sc (ferromagnetic in r²SCAN, unlike the real metal; the moments lower that metal by about 40 meV per Sc atom), ferromagnetic fcc Ni and fcc Pd (ferromagnetic in r²SCAN, unlike the real metal; the moments lower that metal by about 10 meV per Pd atom).", "Our list of phases has no other structure of this formula, so none was compared."], "structure": {"cell": {"a": 8.763, "b": 8.943, "c": 8.836}, "sites": [["Sc", "8l", 0, 0.2019, 0.1733], ["Sc", "8m", 0.3025, 0, 0.2473], ["Sc", "8n", 0.3186, 0.2712, 0], ["Ni", "4e", 0.1482, 0, 0], ["Ni", "4i", 0, 0, 0.3745], ["Pd", "2b", 0, 0.5, 0.5], ["Pd", "2d", 0.5, 0, 0.5]], "relaxed_in": "r²SCAN", "before_relaxation": {"source": "a calculated one from the Alexandria database", "space_group": "Immm", "cell": {"a": 8.762, "b": 8.905, "c": 8.986}, "sites": [["Sc", "8l", 0, 0.203, 0.1734], ["Sc", "8m", 0.3036, 0, 0.2458], ["Sc", "8n", 0.3186, 0.2735, 0], ["Ni", "4e", 0.1493, 0, 0], ["Ni", "4i", 0, 0, 0.373], ["Pd", "2b", 0, 0.5, 0.5], ["Pd", "2d", 0.5, 0, 0.5]]}}, "values": {"formation_energy_eV_per_atom": -0.426, "energy_above_hull_meV_per_atom": 21, "cohesive_energy_eV_per_atom": 4.6, "band_gap_eV": 0.0, "states_at_fermi_level_per_eV_per_atom": 0.88, "unenhanced_sommerfeld_coefficient_mJ_per_K2_per_mol_of_atoms": 2.08, "density_g_per_cm3": 4.73, "volume_Å3_per_atom": 19.23, "magnetic_order": "none", "dimensions_of_bonding": 3, "is_polar": false, "nearest_neighbours_Å": {"Ni–Ni": 2.22, "Sc–Ni": 2.53, "Sc–Pd": 2.79}, "neighbours": {"Sc1": "3 Ni (1 at 2.53 and 2 at 2.70 Å), 9 Sc at 3.06 to 3.30 Å and 1 Pd at 3.07 Å", "Sc2": "2 Ni at 2.57 and 2.88 Å, 2 Pd at 2.79 and 2.83 Å and 9 Sc at 3.21 to 3.46 Å", "Sc3": "3 Ni (2 at 2.82 and 1 at 2.85 Å), 2 Pd at 2.90 and 3.46 Å and 9 Sc at 3.18 to 3.30 Å", "Ni1": "8 Sc (2 at 2.57, 4 at 2.70 and 2 at 2.85 Å), 1 Ni at 2.60 Å and 1 Pd at 3.08 Å", "Ni2": "1 Ni at 2.22 Å and 8 Sc (2 at 2.53, 4 at 2.82 and 2 at 2.88 Å)", "Pd1": "8 Sc (4 at 2.79 and 4 at 2.90 Å) and 2 Ni at 3.08 Å", "Pd2": "12 Sc (4 at 2.83, 4 at 3.07 and 4 at 3.46 Å) [distorted icosahedron]"}, "lowest_mixture_of_other_formulas": [{"formula": "Sc4NiPd", "space_group": "F-43m", "share_of_atoms": 0.667, "formation_energy_eV_per_atom": -0.502, "structure_is_by_analogy": true}, {"formula": "Sc2Ni", "space_group": "Pnma", "share_of_atoms": 0.333, "formation_energy_eV_per_atom": -0.337, "structure_is_by_analogy": true}], "energy_above_that_mixture_meV_per_atom": 21}, "notes_on_the_results": {"notes": ["The relaxed crystal is itself among the listed phases, one from Alexandria.", "No lower state came from starting with parallel or opposed spins."]}, "run_times": {"relaxation_and_ground_state": ["The learned potential PET-OMat, first guess at the structure, which DFT may not use (18 atoms): 9 s on 4 vCPUs (Intel Xeon).", "r²SCAN single point, 21 runs: from 19 s (18 atoms, 108 k-points, light settings) to 3.4 min (36 atoms, 48 k-points, spin-polarised, light settings) on 4 vCPUs, summing to 23 min.", "r²SCAN single point (18 atoms, 108 k-points, spin-polarised, light settings): 12 s on 16 vCPUs (AMD EPYC 9R45).", "r²SCAN relaxation (18 atoms, 108 k-points, 6 steps): 41 s on 4 vCPUs (AMD EPYC 9R45).", "r²SCAN single point with band energies (18 atoms, 5×5×5 k-mesh, bands at 153 k-points): 54 s on 4 vCPUs (Intel Xeon 6975P-C).", "Together these used 1.7 vCPU-hours."]}}